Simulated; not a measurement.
{"formula": "Ba4PuRu3O12", "space_group": "R-3m", "property": "electric field gradients and quadrupole couplings", "method": {"name": "r²SCAN+U (U = 1 eV on Pu)", "program": "dft", "known_error": "In our tests on 74 crystals, none a known magnet or with a U, 83 quadrupole couplings lay typically 10% from the measured ones, but small ones can be far off, and in four salts with nearly degenerate d orbitals Fe's Mössbauer splittings were mostly 1.6 to 3 times too large."}, "notes": ["The gradients are for atoms at rest. Vzz is the tensor's principal value of largest size. A coupling is the size of eQVzz/h, for the isotope's tabulated quadrupole moment Q (Stone, IAEA, INDC(NDS)-0833, 2021). A site's number counts its element's sites in the structure's order.", "Spin–orbit coupling is left out, which can move the gradients at and beside Pu. In our tests it moved some heavy elements' by next to nothing, and Bi's in Bi₂Se₃ by over half.", "The gradients are those of the magnetic state, whose order, uneven filling of the orbitals or slight distortion can give a site a gradient or an asymmetry that the structure's symmetry forbids. Where it makes a site's atoms differ, the largest is given. An NQR line leaves out the hyperfine field of that order, which would split it.", "The remaining notes are on the crystal's structure and ground state.", "The magnetic orders were compared without spin–orbit coupling, which is strong on Ru, and can change which is lowest.", "r²SCAN+U can choose the wrong magnetic order, or give one to a crystal that really has none."], "caution": "The crystal's structure or ground state is in some doubt; see the notes after the results.", "values": {"sites": {"Ba1": {"Vzz_1e21_V_per_m2": 4.41, "asymmetry": 0.0, "isotope": "137Ba", "quadrupole_coupling_size_MHz": 25.2, "highest_NQR_line_MHz": 12.6}, "Ba2": {"Vzz_1e21_V_per_m2": 1.19, "asymmetry": 0.0, "isotope": "137Ba", "quadrupole_coupling_size_MHz": 6.77, "highest_NQR_line_MHz": 3.39}, "Pu": {"Vzz_1e21_V_per_m2": null}, "Ru1": {"Vzz_1e21_V_per_m2": 14.1, "asymmetry": 0.0, "isotope": "101Ru", "quadrupole_coupling_size_MHz": 157, "highest_NQR_line_MHz": 47.1}, "Ru2": {"Vzz_1e21_V_per_m2": -4.17, "asymmetry": 0.0, "isotope": "101Ru", "quadrupole_coupling_size_MHz": 46.3, "highest_NQR_line_MHz": 13.9}, "O1": {"Vzz_1e21_V_per_m2": -5.65, "asymmetry": 0.27, "Vzz_axis": "at right angles to c", "isotope": "17O", "quadrupole_coupling_size_MHz": 3.5, "highest_NQR_line_MHz": 1.03}, "O2": {"Vzz_1e21_V_per_m2": 5.21, "asymmetry": 0.12, "Vzz_axis": "along its bonds to Pu and Ru", "isotope": "17O", "quadrupole_coupling_size_MHz": 3.22, "highest_NQR_line_MHz": 0.964}}}, "structure": {"cell": {"a": 5.875, "c": 29.312}, "sites": [["Ba", "6c", 0, 0, 0.1313], ["Ba", "6c", 0, 0, 0.2824], ["Pu", "3a", 0, 0, 0], ["Ru", "3b", 0, 0, 0.5], ["Ru", "6c", 0, 0, 0.4145], ["O", "18h", 0.1556, 0.8444, 0.457], ["O", "18h", 0.1587, 0.8413, 0.6234]], "relaxed_in": "r²SCAN+U (U = 1 eV on Pu)", "starting_structure": "a guess, made by putting other elements into another crystal's structure, and relaxing or resizing it with learned potentials"}, "ground_state": {"method": "r²SCAN+U", "program": "dft", "energy_above_hull_meV_per_atom": 2, "magnetic_order": "ferrimagnetic"}, "notes_on_the_results": {"notes": ["In 10²¹ V/m², Vzz comes out as −13.7 (asymmetry 0.00) at Pu. That isn't given as a value, since the f shell may be partly filled, and this calculation can't be relied on for which of its orbitals are filled.", "By Löwdin's projections, O1's p orbital along the axis of Vzz holds 1.72 electrons, and the two across it 1.59 each on average; O2's p orbital along the axis of Vzz holds 1.53 electrons, and the two across it 1.67 each on average. These counts move charge from anions to cations, so they compare only between sites with like neighbours, and to about 0.03 electron. In our tests an imbalance of under 0.2 electron followed the gradient poorly.", "At Ba1, Ba2, Ru1 and Ru2, a coarser mesh of k-points may change the gradient by up to a quarter, or by 0.04 × 10²¹ V/m² where it is small.", "The remaining notes are on the crystal's structure and ground state.", "The ground state's moments on plutonium are the spins alone, without the orbital moments that spin–orbit coupling brings. The real moments on plutonium, and their order, may be quite different, or they may vanish.", "The electrons with a U may settle in several states, and this is the lowest that a search found in this cell.", "The crystal comes out as a metal with its U, which suits insulators: a U favours moments, and an order of charges or orbitals that would open a gap can be missed."]}, "run_times": {"this_property": ["r²SCAN+U single point with electric field gradients, 2 runs (20 atoms, spin-polarised): 33 s (338 k-points) and 2.5 min (864 k-points) on 16 vCPUs.", "r²SCAN+U single point (20 atoms, 338 k-points, spin-polarised): 72 s on 16 vCPUs (Intel Xeon).", "Together these used 69 vCPU-minutes."]}}